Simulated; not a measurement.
{"formula": "CaZrSb", "space_group": "P4/nmm", "property": "Mössbauer parameters", "of": {"nucleus": "121Sb"}, "method": {"name": "r²SCAN+rVV10", "program": "dft", "known_error": "In our tests its isomer shifts missed 16 measured ones by 0.5 mm/s on average, and its quadrupole couplings missed 83 measured ones of various elements, three of them Sb's, by 10% in the median."}, "notes": ["The parameters are for atoms at rest. Velocities are for the γ ray of 37.13 keV. The coupling is eQVzz, for the ground level's tabulated quadrupole moment Q of −543 mb (Stone, IAEA, INDC(NDS)-0833, 2021).", "The isomer shift is against InSb, from the density at the nucleus by a straight line that is fitted to the measured shifts of 16 sites. In our tests that line put InSb itself at +0.47 mm/s, and not at zero. How well it ranks similar crystals hasn't been tested.", "Spin–orbit coupling is left out, which can move the gradients at and beside Sb. In our tests it moved some heavy elements' by next to nothing, and Bi's in Bi₂Se₃ by over half."], "values": {"sites": {"Sb": {"isomer_shift_mm_per_s": 1.98, "quadrupole_coupling_mm_per_s": -0.35, "Vzz_1e21_V_per_m2": 0.79, "asymmetry": 0, "Vzz_axis": "along c (towards a neighbouring Ca)"}}}, "structure": {"origin_choice": 2, "cell": {"a": 4.379, "c": 8.279}, "sites": [["Ca", "2c", 0.25, 0.25, 0.3446], ["Zr", "2a", 0.75, 0.25, 0], ["Sb", "2c", 0.25, 0.25, 0.7418]], "relaxed_in": "r²SCAN+rVV10", "starting_structure": "a calculated one from the Open Quantum Materials Database"}, "ground_state": {"method": "r²SCAN+rVV10", "program": "dft", "energy_above_hull_meV_per_atom": 21, "magnetic_order": "none"}, "notes_on_the_results": {"notes": ["By Löwdin's projections, Sb's valence shell holds 1.52 s and 4.06 p electrons, of which the p orbital along the axis of Vzz holds 1.37 electrons, and the two across it 1.35 each on average. These counts move charge from anions to cations, so they compare only between sites with like neighbours, and to about 0.03 electron. In our tests an imbalance of under 0.2 electron followed the gradient poorly. In a few test crystals an s electron was worth about −19 mm/s of shift, and a p electron +1."]}, "run_times": {"this_property": ["r²SCAN+rVV10 single point with electric field gradients (6 atoms, 2,366 k-points): 10 s on 16 vCPUs (AMD EPYC).", "r²SCAN+rVV10 single point with electric field gradients (6 atoms, 1,152 k-points): 15 s on 4 vCPUs (AMD EPYC).", "r²SCAN+rVV10 single point (6 atoms, 512 k-points, spin-polarised): 51 s on 4 vCPUs (AMD EPYC).", "Together these used 7.1 vCPU-minutes."]}}